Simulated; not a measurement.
{"formula": "Ca6Al7O16", "space_group": "I-43d", "property": "Raman spectrum", "method": {"name": "harmonic modes at Γ, from force constants by perturbation theory in r²SCAN", "program": "The DFT code, with our own scripts for the modes and their symmetries", "known_error": "In our tests on 8 metals, half of 23 measured Raman lines were met within 2.1%, but three were 13 to 15% off."}, "notes": ["Only a few kinds of bond are examined in naming a mode's motion, so it may also stretch others.", "The lines' areas aren't calculated.", "The k-points can move a metal's low modes far: in our tests a denser mesh raised one by half in one metal, and made a large imaginary one real in another."], "caution": "Some of these results are doubtful; see the notes after them.", "values": {"lines_allowed_by_symmetry": 41, "strongest_line_cm-1": null, "strongest_line_percent_of_area": null, "strongest_line_efficiency_1e-9_per_cm_per_sr": null, "total_efficiency_1e-9_per_cm_per_sr": null, "lines": [{"frequency_cm-1": 131, "symmetry": "T2", "kinetic_energy_and_motion": "O 42%, Ca 39%, Al 19%"}, {"frequency_cm-1": 136, "symmetry": "T2", "kinetic_energy_and_motion": "O 46%, Ca 36%, Al 18%"}, {"frequency_cm-1": 140, "symmetry": "A1", "kinetic_energy_and_motion": "Ca 68%, O 19%"}, {"frequency_cm-1": 153, "symmetry": "E", "kinetic_energy_and_motion": "Ca 62%, O 21%, Al 16%"}, {"frequency_cm-1": 166, "symmetry": "E", "kinetic_energy_and_motion": "Ca 72%, O 23%"}, {"frequency_cm-1": 172, "symmetry": "T2", "kinetic_energy_and_motion": "Ca 86%"}, {"frequency_cm-1": 179, "symmetry": "T2", "kinetic_energy_and_motion": "O 41%, Ca 36%, Al 23%"}, {"frequency_cm-1": 210, "symmetry": "T2", "kinetic_energy_and_motion": "Ca 49%, O 43%"}, {"frequency_cm-1": 220, "symmetry": "T2", "kinetic_energy_and_motion": "O 65%, Ca 19%, Al 17%"}, {"frequency_cm-1": 221, "symmetry": "E", "kinetic_energy_and_motion": "O 42%, Ca 30%, Al 29%"}, {"frequency_cm-1": 235, "symmetry": "E", "kinetic_energy_and_motion": "O 70%, Ca 20%"}, {"frequency_cm-1": 245, "symmetry": "A1", "kinetic_energy_and_motion": "O 52%, Ca 30%, Al 18%"}, {"frequency_cm-1": 251, "symmetry": "E", "kinetic_energy_and_motion": "O 76%"}, {"frequency_cm-1": 258, "symmetry": "T2", "kinetic_energy_and_motion": "Ca 63%, O 33%"}, {"frequency_cm-1": 259, "symmetry": "T2", "kinetic_energy_and_motion": "O 55%, Ca 41%"}, {"frequency_cm-1": 273, "symmetry": "T2", "kinetic_energy_and_motion": "Ca 46%, O 45%"}, {"frequency_cm-1": 292, "symmetry": "T2", "kinetic_energy_and_motion": "O 76%"}, {"frequency_cm-1": 298, "symmetry": "A1", "kinetic_energy_and_motion": "O 99%"}, {"frequency_cm-1": 305, "symmetry": "E", "kinetic_energy_and_motion": "O 79%, Al 20%"}, {"frequency_cm-1": 332, "symmetry": "T2", "kinetic_energy_and_motion": "O 66%, Al 22%"}, {"frequency_cm-1": 345, "symmetry": "E", "kinetic_energy_and_motion": "O 92%"}, {"frequency_cm-1": 345, "symmetry": "T2", "kinetic_energy_and_motion": "O 49%, Al 33%, Ca 17%"}, {"frequency_cm-1": 377, "symmetry": "E", "kinetic_energy_and_motion": "O 75%, Al 25%"}, {"frequency_cm-1": 384, "symmetry": "T2", "kinetic_energy_and_motion": "O 57%, Al 41%"}, {"frequency_cm-1": 420, "symmetry": "T2", "kinetic_energy_and_motion": "O 73%, Al 22%"}, {"frequency_cm-1": 421, "symmetry": "E", "kinetic_energy_and_motion": "O 81%, Al 18%"}, {"frequency_cm-1": 430, "symmetry": "T2", "kinetic_energy_and_motion": "O 63%, Al 34%"}, {"frequency_cm-1": 497, "symmetry": "E", "kinetic_energy_and_motion": "O 58%, Al 42%"}, {"frequency_cm-1": 512, "symmetry": "A1", "kinetic_energy_and_motion": "O 71%, Al 29%"}, {"frequency_cm-1": 561, "symmetry": "T2", "kinetic_energy_and_motion": "O 62%, Al 38%"}, {"frequency_cm-1": 593, "symmetry": "T2", "kinetic_energy_and_motion": "Al 71%, O 28%; stretches Al–O"}, {"frequency_cm-1": 609, "symmetry": "T2", "kinetic_energy_and_motion": "Al 72%, O 27%; stretches Al–O"}, {"frequency_cm-1": 617, "symmetry": "E", "kinetic_energy_and_motion": "Al 73%, O 26%; stretches Al–O"}, {"frequency_cm-1": 777, "symmetry": "A1", "kinetic_energy_and_motion": "O 72%, Al 28%; stretches Al–O"}, {"frequency_cm-1": 788, "symmetry": "T2", "kinetic_energy_and_motion": "O 58%, Al 42%; stretches Al–O"}, {"frequency_cm-1": 823, "symmetry": "T2", "kinetic_energy_and_motion": "O 75%, Al 25%; stretches Al–O"}, {"frequency_cm-1": 840, "symmetry": "T2", "kinetic_energy_and_motion": "O 73%, Al 27%; stretches Al–O"}, {"frequency_cm-1": 851, "symmetry": "E", "kinetic_energy_and_motion": "O 72%, Al 28%; stretches Al–O"}, {"frequency_cm-1": 869, "symmetry": "E", "kinetic_energy_and_motion": "O 87%; stretches Al–O"}, {"frequency_cm-1": 887, "symmetry": "A1", "kinetic_energy_and_motion": "O 87%; stretches Al–O"}, {"frequency_cm-1": 915, "symmetry": "T2", "kinetic_energy_and_motion": "O 76%, Al 24%; stretches Al–O"}], "optical_modes_by_where_symmetry_allows_them": {"Raman": "6A1 + 13E", "Raman and infrared": "22T2", "neither Raman nor infrared": "7A2 + 22T1"}}, "structure": {"cell": {"a": 11.996}, "sites": [["Ca", "24d", 0.1119, 0, 0.25], ["Al", "12a", 0.375, 0, 0.25], ["Al", "16c", 0.233, 0.233, 0.233], ["O", "16c", 0.0661, 0.0661, 0.0661], ["O", "48e", 0.0353, 0.0558, 0.65]], "relaxed_in": "r²SCAN", "starting_structure": "a calculated one from the Materials Project"}, "ground_state": {"method": "r²SCAN", "program": "dft", "energy_above_hull_meV_per_atom": 0, "magnetic_order": "none"}, "notes_on_the_results": {"notes": ["In r²SCAN the crystal has no gap, so any laser would be in resonance.", "A separate calculation of its harmonic spectrum, by frozen waves, found no imaginary mode at its own wavevectors.", "The remaining notes are on the crystal's structure and ground state.", "The ground state's Fermi level lies about 0.9 eV above a gap of about 4.0 eV, with 2 electrons between them for every 58 atoms."]}, "run_times": {"this_property": ["r²SCAN DFPT Γ-point phonons with their ground state (58 atoms, 5×5×5 k-mesh): 1.7 h on 32 vCPUs (AMD EPYC)."]}}